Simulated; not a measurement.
{"formula": "Mg14CoFeO16", "space_group": "P4/mmm", "property": "lattice thermal conductivity", "of": {"temperature_K": 600}, "method": {"name": "the phonons' Boltzmann equation with three-phonon, four-phonon and isotope scattering but none by spins, and wave-like tunnelling between branches, on forces from r²SCAN+U", "program": "The DFT code, phono3py 4.13 and FourPhonon 1.3, with our own scripts for the force constants", "known_error": "Our test against measurement left out runs that failed such a check."}, "notes": ["An element's sites are numbered in the order in which the structure lists them.", "Wavevectors q are in the reciprocal axes of the conventional cell.", "The remaining notes are on the crystal's structure and ground state.", "In our tests on oxides, the gap in r²SCAN with a U missed measured ones by 0.5 eV on average, and was about as often too wide as too narrow.", "r²SCAN+U can choose the wrong magnetic order, or give one to a crystal that really has none."], "caution": "Some of these results are doubtful; see the notes after them.", "structure": {"cell": {"a": 8.451, "c": 4.203}, "sites": [["Mg", "2e", 0, 0.5, 0.5], ["Mg", "4k", 0.25, 0.25, 0.5], ["Mg", "4l", 0.2495, 0, 0], ["Mg", "4n", 0.2473, 0.5, 0], ["Co", "1b", 0, 0, 0.5], ["Fe", "1d", 0.5, 0.5, 0.5], ["O", "1a", 0, 0, 0], ["O", "1c", 0.5, 0.5, 0], ["O", "2f", 0, 0.5, 0], ["O", "4j", 0.2502, 0.2502, 0], ["O", "4m", 0.2523, 0, 0.5], ["O", "4o", 0.2441, 0.5, 0.5]], "relaxed_in": "r²SCAN+U (U = 2.3 eV on Co and 2.5 eV on Fe)", "starting_structure": "a calculated one from the Materials Project"}, "values": {"conductivity_W_per_m_K": null}, "ground_state": {"method": "r²SCAN+U", "program": "dft", "energy_above_hull_meV_per_atom": 11, "magnetic_order": "antiferromagnetic"}, "notes_on_the_results": {"notes": ["Those differ slightly, which adds to the error of any difference between the runs, and can by itself fail a check.", "The conductivity isn't settled, since the fitted force constants miss the cubic forces by 26.5%, where the limit is 25%. That is a failure of the fit, which in a magnet or a metal can come of the electrons changing their state as the atoms move.", "The solution itself came to 10.5 W/(m K), as a mean over directions. That and the figures below may be far off, and count as no values. The force constants were fitted to the forces in 22 randomly displaced supercells, with Born charges found by perturbation theory with PBEsol+U, on the crystal as relaxed in that, with a U of 3.32 eV on Co and 3.5 eV on Fe.", "By direction, the solution came to 10.2 W/(m K) in the plane of a and b, and 11.3 along c.", "The forces are those of the antiferromagnetic state that was calculated, at 0 K. Its spins or orbitals then have less symmetry than the crystal, so the fit averages the force constants over their domains, and misses the harmonic forces by 3.9%. Heat that the spins carry is left out, and so is their scattering of phonons. That scattering would lower the lattice's part, above all where the spins are disordered. In our test at 300 K, MnF₂, MnO and MnTe, and NiO and Fe₂O₃ with a U, came out at 0.7 to 1.4 times their measured conductivities, but Cr₂O₃ at 3.4 times.", "The heat capacity is 4.09 MJ/(m³ K). In displacements as large as classical thermal motion's, the cubic forces are 19% of the harmonic ones. The strongest bonds set that figure, which says little of a loosely held atom. Over all the modes, most of which carry little heat, the phonons' widths are on average 2.8% of their frequencies. Four-phonon collisions make 9% of the scattering of those that carry the heat.", "Half of the heat is carried by phonons below 102 cm⁻¹, and nine tenths below 347, in a spectrum that reaches 681. Half is carried by free paths of over 44 nm, in modes that hold 0.30% of the heat capacity. Half is carried by phonons that are faster than 5.5 km/s, and half by those that live longer than 7.9 ps. These medians follow whichever modes still carry the heat, so more scattering can raise them.", "By frequency, in steps of 50 cm⁻¹ from zero, the shares of the heat are 18, 29, 22, 7, 4, 5, 5, 3 and 2%, with 4% above 450. By branch, counted from the lowest at each wavevector, the first 6 carry 18, 41, 9, 4, 3 and 1%, and the other 90 together 25%.", "These are the 8 modes with the largest shares of the heat on this mesh of 225 wavevectors, each with its number of equivalent wavevectors, its frequency, speed and lifetime, and their joint share: branch 2 at q = (1/5, 0, 0), ×4, 47 cm⁻¹, 5.8 km/s, 61 ps, 10.2%; branch 2 at q = (1/5, 0, 1/9), ×8, 70 cm⁻¹, 5.8 km/s, 28 ps, 8.6%; branch 1 at q = (1/5, 0, 0), ×4, 46 cm⁻¹, 5.8 km/s, 46 ps, 7.7%; branch 2 at q = (0, 0, 1/9), ×2, 52 cm⁻¹, 5.8 km/s, 52 ps, 5.1%; branch 1 at q = (0, 0, 1/9), ×2, 52 cm⁻¹, 5.8 km/s, 52 ps, 5.1%; branch 2 at q = (1/5, 1/5, 0), ×4, 66 cm⁻¹, 5.9 km/s, 25 ps, 3.7%; branch 2 at q = (2/5, 0, 1/9), ×8, 105 cm⁻¹, 5.5 km/s, 11 ps, 2.3%; branch 3 at q = (1/5, 1/5, 1/9), ×8, 131 cm⁻¹, 8.6 km/s, 3.6 ps, 2.1%. The modes nearest Γ also stand for the longer waves that the mesh misses, so their shares, and those of the lowest frequencies, depend on the mesh.", "It would be 10% higher without four-phonon scattering, 1% higher with one isotope of each element, and the same by relaxation times, which treat every collision as resisting the flow. Tunnelling between modes gives 17% of it, or 1.8 W/(m K), which is left out of the shares of the heat above. Our own correction for the longest sound waves, which phono3py's mesh samples poorly, gives 16% of the conductivity. In grains of 100 nm, whose walls scatter every phonon, it is 7.00 W/(m K), or 66% as much. That includes 1.8 W/(m K) of tunnelling, which was calculated again with the walls' scattering added to the modes' widths. Of the heat in those grains, tunnelling aside, half is carried below 150 cm⁻¹ and nine tenths below 410, and the lowest three branches carry 48%. With tunnelling, the conductivity within such a grain is 6.75 W/(m K) along a, 6.75 along b and 7.50 along c. Tunnelling isn't calculated again for the mean values without four-phonon scattering and with one isotope of each element, but is held at 1.8 W/(m K).", "By the fitted force constants, the lowest optical mode at Γ is 164 cm⁻¹, moving the atoms mostly along c, with 51% of its kinetic energy on Fe, 27% on Co and 14% on O; and the lowest mode of the waves that double the cell, at X, is 109 cm⁻¹, moving the atoms mostly perpendicular to c, with 45% of its kinetic energy on Mg (19% on Mg3 and 14% on Mg2), 32% on O (12% on O5) and 23% on Co. A mode can be low because its atoms are heavy, so these shares needn't show which atom is held most loosely.", "This cell is nearly made up of copies of a smaller one, whose branches it folds together, so tunnelling's share isn't settled. In our test, on structures that a learned potential relaxed and with its forces, practically pure MgO, Si and AlN in cells of 16 to 64 atoms got 11 to 25% less conductivity than in their own cells, and up to 22% of it counted as tunnelling, against under 1%. The crystal is taken as perfectly ordered, and any mixing of its elements on one kind of site, as in a solid solution, would usually lower the conductivity, and greatly if their masses differ widely.", "A separate calculation of its harmonic spectrum, by frozen waves, found no imaginary mode at its own wavevectors.", "The remaining notes are on the crystal's structure and ground state.", "The lowest calculated mixture of competing phases rests on the fitted energy of Co, with which that metal's compounds are usually off by 0.1 eV for each of its atoms, and seldom by over 0.3. Alloys and other metal-rich compounds of Co are left out in r²SCAN+U, and one of them might lower the mixture."]}, "run_times": {"this_property": ["Drawing of randomly displaced supercells: 5 s on 4 vCPUs (Intel Xeon).", "r²SCAN+U single point, with its SCF unconverged, 6 runs (spin-polarised): from 17 min (192 atoms, 2 k-points) to 37 min (320 atoms, 1 k-point) on 16 vCPUs (AMD EPYC), summing to 2.6 h.", "r²SCAN+U single point, with its SCF unconverged, 4 runs (320 atoms, 4 k-points, spin-polarised): 76 min to 2.4 h each on 32 vCPUs (AMD EPYC), summing to 6.8 h.", "r²SCAN+U single point, 6 runs (spin-polarised): from 25 min (256 atoms, 1 k-point) to 89 min (192 atoms, 4 k-points) on 32 vCPUs, summing to 5.8 h.", "r²SCAN+U single point, 18 runs (spin-polarised): from 2.4 min (256 atoms, 1 k-point) to 13 min (320 atoms, 2 k-points) on 16 vCPUs (AMD EPYC), summing to 1.9 h.", "r²SCAN+U single point, out of memory, 2 runs (320 atoms, 4 k-points, spin-polarised): 25 to 36 s each on 32 vCPUs.", "PBEsol+U single point, 2 runs (64 atoms, 16 k-points, spin-polarised): 19 to 32 s each on 16 vCPUs (AMD EPYC).", "PBEsol+U search for the lowest filling of the orbitals (64 atoms, 4 k-points, spin-polarised, light settings): 2.4 min on 16 vCPUs (AMD EPYC).", "PBEsol+U relaxation, 2 runs (64 atoms, spin-polarised): 50 s (16 k-points, 6 steps) and 63 s (80 k-points, 2 steps) on 16 vCPUs (AMD EPYC).", "PBEsol+U single point with band energies, 2 runs (64 atoms, 80 k-points, spin-polarised): 63 s (bands at 48 k-points) and 2.1 min (bands at 65 k-points) on 16 vCPUs (AMD EPYC).", "PBEsol+U DFPT permittivity and Born charges with their ground state (64 atoms, 30 k-points, further k-points of its own for the field's response, spin-polarised): 6.5 min on 16 vCPUs (AMD EPYC).", "phono3py and FourPhonon, phonon Boltzmann transport with three-phonon scattering and randomly sampled four-phonon processes, after a fit of force constants to given forces (32 atoms, 225 three-phonon q-points): 5.2 min on 16 vCPUs (Intel Xeon).", "Together these used 480 vCPU-hours."]}}